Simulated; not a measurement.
{"formula": "HfS2", "space_group": "R-3m", "property": "point defect", "of": {"defect": "Hf vacancy"}, "method": {"name": "r²SCAN+rVV10 supercell at one k-point, searched from several starting structures in PBEsol, corrected for its size, and set against HSE06's band edges", "program": "VASP 6.6.1, with our DFT code for the band edges and the permittivity, and pydefect 0.10.1 for the correction", "known_error": "This sort of defect wasn't checked systematically, but donors' levels deeper than 0.1 eV were 0.4 eV from measured ones on average, and anion vacancies' 0.6 eV; formation energies were 0.5 eV off for Schottky and Frenkel pairs, nearly all in halides, and a like calculation of neutral oxygen vacancies was 0.8 eV off."}, "notes": ["Charges from +4 to −4 were calculated, in a supercell of 48 atoms whose images lie 9.6 Å apart. There, at one mean-value k-point, away from Γ, VASP relaxed 57 defect structures with PBEsol, and then, with r²SCAN+rVV10, the best at each charge that the defect held. A relaxation stops, often at its first step in the second functional, once it is predicted to gain under 4 meV more in the first or 8 meV in the second, and that gain is counted. One that runs out of steps may have up to 50 meV left. The size correction (after Kumagai and Oba) uses a static permittivity of 5 to 36 by axis.", "The remaining notes are on the crystal's structure and ground state.", "The gap in r²SCAN+rVV10 is typically 20 to 30% too narrow, by our tests."], "caution": "Some of these results are doubtful; see the notes after them.", "values": {"host_band_gap_eV": 1.82, "stable_charges": [2, 0, -2, -4], "further_charges_may_be_stable": true, "transition_levels": [{"charges": "+2/0", "above_valence_band_eV": null, "below_conduction_band_eV": null}, {"charges": "0/-2", "above_valence_band_eV": 1.22, "below_conduction_band_eV": 0.6}, {"charges": "-2/-4", "above_valence_band_eV": 1.55, "below_conduction_band_eV": 0.27}], "formation_energy_with_fermi_level_at_valence_band_top_eV": {"+2": null, "+1": 3.18, "0": 3.27, "-1": 4.7, "-2": 5.7, "-3": 7.55, "-4": 8.8}, "formation_energy_with_fermi_level_in_mid_gap_eV": 3.27, "growth_for_these_energies": {"favours_the_defect": "most", "chemical_potentials_from_elements_at_0_K_eV": {"Hf": -5.08}, "in_equilibrium_with": ["solid HfS₃ from the Materials Project"]}, "opposite_growth": {"chemical_potentials_from_elements_at_0_K_eV": {"Hf": -1.73}, "in_equilibrium_with": ["solid Hf₅S₈ (structure by analogy)"], "adds_to_formation_energy_eV": 3.35}}, "structure": {"cell": {"a": 3.632, "c": 35.655}, "sites": [["Hf", "6c", 0, 0, 0.0824], ["S", "6c", 0, 0, 0.2106], ["S", "6c", 0, 0, 0.3755]], "relaxed_in": "r²SCAN+rVV10", "starting_structure": "a calculated one from the Alexandria database"}, "ground_state": {"method": "r²SCAN+rVV10", "program": "our DFT code", "energy_above_hull_meV_per_atom": 0, "magnetic_order": "none"}, "notes_on_the_results": {"notes": ["Aligned by the mean electrostatic potential, HSE06's valence-band top lies 0.31 eV below r²SCAN+rVV10's, and its conduction-band bottom 0.19 eV above r²SCAN+rVV10's, whose gap is 1.32 eV with the supercell's settings. These values leave out spin–orbit coupling, which hardly changes the ground state's gap. Unless it is said below, a deep level stays put while those edges move, so its depth changes by that edge's shift.", "The level (0/−2) takes more than one electron at once (negative U), and there the charge −1 lies 0.22 eV higher. The level (−2/−4) takes more than one electron at once (negative U), and there the charge −3 lies 0.30 eV higher.", "At a charge of −4, its 6 nearest S (at first 2.54 Å away) move about 0.1 Å outwards. At a charge of −2, its 6 nearest S (at first 2.54 Å away) move by up to 0.3 Å outwards and 0.7 Å inwards, and two S have formed a bond of 2.11 Å. At a charge of 0, its 6 nearest S (at first 2.54 Å away) move by up to 0.5 Å outwards and 0.7 Å inwards, and 4 atoms have between them formed 2 S–S bonds of 2.12 Å. At a charge of +2, one S atom nearby moves 1.1 Å away from the site, and then has 1 S at 2.13 Å, while 4 other S atoms move 0.6 to 1.1 Å towards the site, and 6 atoms have between them formed 3 S–S bonds of 2.13 Å.", "At a charge of −2 or above, the vacancy's holes can bond the anions around it in many ways. So further starting structures brought those anions together, or moved one towards the empty site. The most promising new structures, if any, were also relaxed in r²SCAN+rVV10, and count where it finds them clearly lower. A still lower one isn't ruled out. That near the conduction-band bottom, and at so high a charge, (−2/−4) may not lie in the gap at all, given the error of the correction for the cell's size. Not every starting structure settled in the search for a distortion that traps a hole at a charge of −4, so a lower state at a charge of −3 may have been missed.", "Where this defect's charge is +3 or +2, an atom has left its site, or a carrier lies some way off, so the defect has no clear centre. The size correction's point charge is then put at whichever of several places, among the defect's parts, makes the correction largest. One point charge describes so extended a defect only roughly, so those energies and their levels are less sure.", "A state at a charge of +4 isn't counted, since a carrier is too loosely held for this method to be trusted on its energy.", "The size correction reaches 1.8 eV, so the energy at a charge of −4 is less sure. Only the nearest neighbours are listed, so longer bonds may be left out.", "Any figure here that rests on the energy at a charge of +4 may be only rough. The size correction takes the defect for one point charge, which fits at least one of its states there poorly.", "At one or more charges, the potentials at the distant atoms, on which the correction for the supercell's size is aligned, disagree among themselves. So that correction is unusually uncertain there, and the values that it's likeliest to spoil aren't given."]}, "run_times": {"this_property": ["Our DFT code, r²SCAN single point, 2 runs (6 atoms): 6 s (100 k-points) and 9 s (338 k-points) on 4 vCPUs (AMD EPYC).", "Our DFT code, r²SCAN single point with band energies, 4 runs (6 atoms): from 6 s (100 k-points, bands at 39 k-points) to 9 s (100 k-points, bands at 61 k-points) on 4 vCPUs (AMD EPYC), summing to 29 s.", "Our DFT code, HSE06 single point with band energies, 2 runs (6 atoms, 128 k-points): 23 s (bands at 1 k-point) and 40 s (bands at 2 k-points) on 16 vCPUs (AMD EPYC).", "Our DFT code, r²SCAN DFPT Γ-point phonons, permittivity and Born charges with their ground state (6 atoms, 128 k-points, further k-points of its own for the field's response): 25 s on 16 vCPUs (AMD EPYC).", "pydefect, finite-size charge corrections, 56 runs: 2 to 4 s each on 4 vCPUs, summing to 2.6 min.", "Its runs, timed or not, include those on the perfect crystal, and any on an element, but not those behind its hull of competing phases."]}}